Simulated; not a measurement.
{"formula": "Ni2CrO2(BO3)", "space_group": "Pbam", "property": "relaxed structure and formation energy", "method": {"name": "r²SCAN+U (U = 2.4 eV on Ni and 1 eV on Cr)", "program": "dft", "known_error": "On oxides and halides with a U in our tests, it missed measured formation enthalpies by 0.03 eV per atom and volumes by 1% on average. Its competing phases and elements may have used any of our builds. Put on one zero, their energies agreed within 0.13 meV per atom in nine of ten, but about one magnetic run in fifty ended in another state."}, "notes": ["A learned potential took the relaxation's first steps, and DFT finished it. No distortion of lower symmetry was looked for, except any that an order of spins or orbitals brings, so the crystal may be unstable against one.", "The hull is built from a list of measured and predicted phases of these elements, in the same method. Most of those were relaxed by a learned potential and then loosely by DFT, which in a few left the potential's cell as it was.", "The energies of the metals with a U, and of O₂, F₂ and Cl₂, each have a shift that is fitted to measured formation enthalpies.", "A label such as Ni1 counts that element's sites, in the structure's order.", "The formation energy is relative to Ni's fitted energy, Cr's fitted energy, α-rhombohedral B and O₂'s fitted energy.", "Our list of phases has no other structure of this formula, so none was compared.", "The relaxed crystal is itself among the listed phases, one from the Materials Project.", "In our tests on oxides, the gap in r²SCAN with a U missed measured ones by 0.5 eV on average, and was about as often too wide as too narrow.", "r²SCAN+U can choose the wrong magnetic order, or give one to a crystal that really has none."], "values": {"formation_energy_eV_per_atom": -2.007, "energy_above_hull_meV_per_atom": 0, "band_gap_eV": 3.09, "gap_is_direct": false, "least_direct_gap_eV": 3.22, "density_g_per_cm3": 5.17, "volume_Å3_per_atom": 9.28, "magnetic_order": "antiferromagnetic", "kind_of_order_is_decided_in_this_method": true, "net_moment_μB_per_formula_unit": 0.0, "dimensions_of_bonding": 3, "is_polar": false, "nearest_neighbours_Å": {"B–O": 1.37, "Cr–O": 1.96, "Ni–O": 1.96}, "neighbours": {"Ni1, Ni2 and Ni3": "6 O at 1.96 to 2.13 Å [NiO₆ octahedron, angles 81 to 98°]", "Cr": "6 O (2 at 1.96, 2 at 2.03 and 2 at 2.04 Å) [CrO₆ octahedron, angles 82 to 100°]", "B": "3 O (1 at 1.37, 1 at 1.38 and 1 at 1.39 Å)", "O1": "2 Cr at 1.96 Å and 2 Ni at 1.96 and 2.01 Å", "O2": "2 Cr at 2.03 Å and 3 Ni (1 at 2.04 and 2 at 2.08 Å)", "O3": "1 B at 1.37 Å and 3 Ni (1 at 2.04 and 2 at 2.10 Å)", "O4 and O5": "1 B at 1.38 to 1.39 Å, 1 Cr at 2.04 Å and 2 Ni at 2.11 to 2.13 Å"}, "shortest_distances_of_other_pairs_Å": {"Ni–Cr": 2.76, "Ni–Ni": 2.99, "Cr–Cr": 2.99}, "lowest_mixture_of_other_formulas": [{"formula": "CrBO3", "space_group": "R-3c", "share_of_atoms": 0.556, "formation_energy_eV_per_atom": -2.55, "structure_is_from": "the Materials Project"}, {"formula": "NiO", "space_group": "Fm-3m", "share_of_atoms": 0.444, "formation_energy_eV_per_atom": -1.234, "structure_is_from": "the Materials Project"}], "energy_above_that_mixture_meV_per_atom": -42}, "structure": {"cell": {"a": 9.227, "b": 12.109, "c": 2.991}, "sites": [["Ni", "2a", 0, 0, 0], ["Ni", "2d", 0, 0.5, 0.5], ["Ni", "4g", -0.0004, 0.2811, 0], ["Cr", "4h", 0.2408, 0.1138, 0.5], ["B", "4h", 0.2294, 0.8608, 0.5], ["O", "4g", 0.1099, 0.1431, 0], ["O", "4g", 0.1192, 0.577, 0], ["O", "4h", 0.1222, 0.3593, 0.5], ["O", "4h", 0.1525, 0.9591, 0.5], ["O", "4h", 0.1548, 0.762, 0.5]], "relaxed_in": "r²SCAN+U (U = 2.4 eV on Ni and 1 eV on Cr)", "before_relaxation": {"source": "a calculated one from the Materials Project", "space_group": "Pbam", "cell": {"a": 9.312, "b": 12.241, "c": 3.032}, "sites": [["Ni", "2a", 0, 0, 0], ["Ni", "2d", 0, 0.5, 0.5], ["Ni", "4g", 0.0008, 0.282, 0], ["Cr", "4h", 0.241, 0.1132, 0.5], ["B", "4h", 0.2273, 0.8602, 0.5], ["O", "4g", 0.1084, 0.1431, 0], ["O", "4g", 0.1176, 0.577, 0], ["O", "4h", 0.1247, 0.3587, 0.5], ["O", "4h", 0.1513, 0.9584, 0.5], ["O", "4h", 0.1523, 0.762, 0.5]]}}, "notes_on_the_results": {"notes": ["Through its 6 O, Ni1 shares edges with 2 Ni and 4 Cr, and corners with 2 Ni (Ni–O–Ni 118°) and 4 B. Through its 6 O, Ni2 shares edges with 6 Ni and 2 Cr, and corners with 4 Cr and 2 B. Through its 6 O, Ni3 shares edges with 4 Ni and 2 Cr, and corners with 1 Ni (Ni–O–Ni 118°), 2 Cr and 4 B. Through its 6 O, Cr shares edges with 5 Ni and 2 Cr, and corners with 4 Ni and 2 B. Through its 3 O, B shares corners with 7 Ni and 2 Cr.", "Occupations of the d shells' natural orbitals, out of 1 for each spin, with U = 1 eV on Cr and 2.4 eV on Ni: Ni1, majority 1.00 × 4, 0.99 and minority 1.00 × 3, 0.17, 0.12; Ni2, majority 1.00 × 3, 0.99 × 2 and minority 1.00 × 2, 0.99, 0.15 × 2; Ni3, majority 1.00 × 4, 0.99 and minority 1.00, 0.99 × 2, 0.17, 0.11; Cr, majority 0.99, 0.98 × 2, 0.33, 0.29 and minority 0.24, 0.21, 0.10, 0.09, 0.07.", "The band gap is indirect, from the zone-boundary point k = (0, 0.5, 0.5) to a point near k = (0.5, 0, 0.16). The least direct gap lies at the zone-boundary point k = (0.5, 0, 0). Here k is in the reciprocal axes of the conventional cell."]}, "run_times": {"relaxation_and_ground_state": ["The learned potential PET-OMat, first guess at the structure, which DFT may not use (36 atoms): 9 s on 4 vCPUs (Intel Xeon).", "r²SCAN+U single point (36 atoms, 28 k-points, spin-polarised): 29 s on 4 vCPUs (AMD EPYC 9R45).", "r²SCAN+U single point (36 atoms, 108 k-points, spin-polarised): 29 s on 16 vCPUs (Intel Xeon 6975P-C).", "r²SCAN+U relaxation (36 atoms, 28 k-points, spin-polarised, 5 steps): 85 s on 4 vCPUs (Intel Xeon 6975P-C).", "r²SCAN+U relaxation (36 atoms, 28 k-points, spin-polarised, 5 steps): 31 s on 16 vCPUs (Intel Xeon).", "r²SCAN+U single point, 16 runs (36 atoms, light settings): from 22 s (28 k-points) to 57 s (28 k-points, spin-polarised) on 4 vCPUs (AMD EPYC), summing to 11 min.", "r²SCAN+U single point, 48 runs (spin-polarised): from 11 s (36 atoms, 28 k-points, light settings) to 37 s (36 atoms, 108 k-points) on 16 vCPUs (AMD EPYC), summing to 15 min.", "r²SCAN+U relaxation (36 atoms, 28 k-points, spin-polarised, 5 steps): 21 s on 16 vCPUs (AMD EPYC).", "r²SCAN+U single point with band energies, 3 runs (36 atoms, 108 k-points, spin-polarised): from 35 s (bands at 13 k-points) to 59 s (bands at 87 k-points) on 16 vCPUs (AMD EPYC), summing to 2.3 min.", "Together these used 5.9 vCPU-hours."]}}